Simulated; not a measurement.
{"formula": "Sr2Cu2TeSF2", "space_group": "P4mm", "property": "orbital make-up of the electronic states", "method": {"name": "r²SCAN, with Löwdin's projections of the states", "program": "our DFT code", "known_error": "In our tests on 61 crystals, our DFT code and VASP agreed within 0.05 eV on a centre and 1 point on a share nine times in ten, but another choice of orbitals often changes a share by 10 to 60% of itself, and typically moves a centre by 0.1 eV, or by 0.3 for an early metal's d and 0.7 for a metal's p."}, "notes": ["Our DFT code projects the states on free atoms' orbitals, made orthogonal by Löwdin's method, and our own script averages over energy, so counts and shares are approximate.", "A shell's centre is the mean energy of the middle 80% of its filled states, over all its element's atoms, and its marks are the means around their 10% and 90% points. Its count includes its share of the bonds, so a formally empty shell has one too.", "What a shell has below the lowest energy that is counted, as in the 2s bands of N, O and F, is left out, so its count can be short.", "Energies are from the valence-band top, and states are counted down to −12 eV, or −17 for Te 5s. A shell may have gaps between its marks, so its centre is a mean and needn't be a level. Weight in a distant band can pull a mark far out, and the centre too.", "The shares of the highest filled and the lowest empty state are means over any states that are degenerate with them. Those within 0.3 eV can differ, since a flatter band nearby can outweigh that state.", "The empty d shell of Sr is projected on for the shares, and not for the counts.", "The d shell of Sr is wide enough to take in part of the neighbours' states, so its weight in the filled states can be too high.", "These states are calculated without spin–orbit coupling, which would split Te 5p.", "The remaining notes are on the crystal's structure and ground state.", "r²SCAN puts Cu's and Ag's filled d levels too high, so such a compound's gap is typically 0.6 to 1.1 eV too narrow, and can close.", "With spin–orbit coupling a gap in r²SCAN is usually too narrow, so it needn't be nearer the real one than the gap without."], "caution": "Some of these results are doubtful; see the notes after them.", "values": {"filled_shells": {"Cu 3d": {"electrons_per_atom": 9.8, "centre_eV": -2.26, "lower_mark_eV": -3.8, "upper_mark_eV": -1.1}, "Te 5s": {"electrons_per_atom": 1.8, "centre_eV": -11.58, "lower_mark_eV": -11.9, "upper_mark_eV": -8.8}, "Te 5p": {"electrons_per_atom": 5.1, "centre_eV": -3.01, "lower_mark_eV": -5.1, "upper_mark_eV": -0.6}, "S 3p": {"electrons_per_atom": 5.2, "centre_eV": -4.05, "lower_mark_eV": -5.7, "upper_mark_eV": -1.0}, "F 2p": {"electrons_per_atom": 5.8, "centre_eV": -6.32, "lower_mark_eV": -6.8, "upper_mark_eV": -5.7}}, "shares_within_0.3_eV_of_the_valence_band_top_percent": {"Te 5p": 42, "Cu 3d": 36, "S 3p": 14, "Sr 4d": 6, "the rest": 2}, "shares_within_0.3_eV_of_the_conduction_band_bottom_percent": {"Sr 4d": 7, "S 3p": 7, "Cu 3d": 6, "Te 5s": 4, "Te 5p": 2, "F 2p": 1, "the rest": 73}, "shares_of_the_highest_filled_state_percent": {"Te 5p": 43, "Cu 3d": 35, "S 3p": 17, "Sr 4d": 4, "the rest": 1}, "shares_of_the_lowest_empty_state_percent": {"Cu 3d": 6, "Te 5s": 6, "S 3p": 6, "Sr 4d": 3, "Te 5p": 1, "the rest": 78}}, "structure": {"cell": {"a": 4.077, "c": 9.024}, "sites": [["Sr", "1a", 0, 0, 0], ["Sr", "1b", 0.5, 0.5, 0.3121], ["Cu", "2c", 0.5, 0, 0.6976], ["Te", "1a", 0, 0, 0.5072], ["S", "1b", 0.5, 0.5, 0.8406], ["F", "2c", 0.5, 0, 0.1573]], "relaxed_in": "r²SCAN", "starting_structure": "a calculated one from the Open Quantum Materials Database"}, "ground_state": {"method": "r²SCAN", "program": "our DFT code", "energy_above_hull_meV_per_atom": 39, "magnetic_order": "none"}, "notes_on_the_results": {"notes": ["The rest of the states lies in shells that aren't named, such as most elements' outer s, or in no orbital, as between the atoms. At the conduction-band bottom it is so large that the named shells are a poor description. Most metals' empty p shells aren't projected on, so their neighbours' counts and shares take in part of that weight."]}, "run_times": {"this_property": ["Our DFT code, r²SCAN single point with density of states, 2 runs (8 atoms, 108 k-points, 1,176-point k-mesh for the density of states): 15 s each on 16 vCPUs (AMD EPYC).", "Of these, the runs added for the analysis of the shells (methods run: r²SCAN) used 4.0 vCPU-minutes.", "Of these, the runs added for the analysis of the band edges (methods run: r²SCAN) used 4.0 vCPU-minutes.", "A calculation may also rest on runs that weren't added for it."]}}